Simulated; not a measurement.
{"fragment": "(CH3)3CNH2", "formula": "C4H11N", "covered_by": "(EtCp)*, 3 in the cell, or 1.9 a nm²", "abbreviations": {"EtCp": "ethylcyclopentadienyl, C7H9"}, "face": "Ir(111)", "about": "Part of a network of reactions for the thermal atomic layer deposition of Ir on itself. The slab was cut from the crystal at rev-vdW-DF2's lattice (a = 3.859 Å), and is 11.1 Å thick, with its lowest 67% of atoms held. In rev-vdW-DF2's tests of this slab with Cl, CO and an adatom, a finer k-mesh than the energies' moved an energy of adsorption by up to 0.02 eV (1.0%), a wider cell (where the site was the same) by 0.05 eV (2.3%), and more held layers by 0.06 eV (2.9%), where the percentages are of those energies' mean size.", "method": "Plane-wave PAW DFT in our DFT code. rev-vdW-DF2 made the structures and vibrations, from starts that learned potentials proposed, and r²SCAN+rVV10, optB88-vdW and RPBE are single points on those structures. optB88-vdW is close kin to rev-vdW-DF2, so their agreement shows little. RPBE has no dispersion, so it binds large fragments too weakly, to the slab and to each other. A star marks what is adsorbed. Energies are electronic, with no zero-point energy unless they say so. PET-MAD ran with D3 dispersion. The slab is Ir150, with its lowest 100 atoms held, in a cell of 1.61 nm² by 30 Å, with a dipole correction. Its k-mesh is 2×2 shifted for structures and 3×3 shifted for energies, which are extrapolated from a Gaussian smearing of 0.2 eV. Each energy had a search for lower electronic states. rev-vdW-DF2's also tested for a magnet, and the other methods have spin only where it found one. In a bond or a structure the slab's atoms are marked (s) and the layer's (l), and z is from the slab's highest atom under the layer alone. Atoms count as bonded within 1.22 times the sum of their covalent radii plus 0.1 Å, and hollows of different stacking aren't told apart. Wavenumbers are with the slab held still, so by the reduced mass the stretch of a bond to one of its atoms is too low, by up to about half where that atom is much the lighter. The layer is held still too, so the stretch of a heavy atom's bond to one of its light atoms can be several times too low. The layer's copies are spectators, and whatever the equation names is added to them. Every structure has that same count, which stay whole on the slab but are arranged anew, and its energy is taken against the layer alone, as its own search arranged it, which needn't be the lowest way. What is added can squeeze the spectators into the rest of a small cell, which can cost more than on a wide face at this coverage. Only a metal atom that is added, bare or in a complex, may bond to spectators, and not if one of its ligands is their like. Any other bond to one counts as another species, and so as another step. Whether such a layer would form, or last at a process's temperature, isn't tested here.", "the_layer_alone_in_rev-vdW-DF2": {"copies_by_their_bonds": {"C to 1 Ir (×5)": 3}}, "known_errors": ["Against 9 binding energies of H, O and small molecules on Ru, Rh and Ir, derived from measurements, the mean absolute error was 0.33 eV (29% of the mean size) in rev-vdW-DF2, 0.49 (43%) in r²SCAN+rVV10, 0.33 (29%) in optB88-vdW and 0.29 (25%) in RPBE. In rev-vdW-DF2, all of them were too strong. RPBE's error is mostly that of NH₃ and two alkanes, which it binds too weakly or not at all. In rev-vdW-DF2, 7 differences between them of over 0.2 eV (0.61 on average) were 25% off, and 100% had the right sign. So rev-vdW-DF2 missed our pass mark (0.2 eV and 25%, with differences under 50% off and 85% right in sign). Trends between faces are barely tested. No measured case had a halogen, a precursor or a large ligand, or was on Mo or a compound.", "That check is of clean faces. Among spectators only two values were checked, water's binding among O on Ru and CO's barrier to burning among O on Rh (with 0.44 of a layer, against the measured 0.5), and the mean absolute error was 0.18 eV (20% of the mean size) in rev-vdW-DF2, 0.33 (37%) in r²SCAN+rVV10, 0.18 (21%) in optB88-vdW and 0.27 (30%) in RPBE. These are too few for a pass.", "A lower arrangement may exist. A fragment that is no step's reactant has seldom had such a start.", "Of 161 random states and tops on covered faces, a search twice as long from another seed found one lower by over 0.1 eV for 29 (18%), by 1.12 eV at most, and only a higher one for 25. It found one for 1 of the 2 that had none.", "In 14 random cases with no spin in the narrower cells, VASP's r²SCAN+rVV10 gave the saddles' heights over their two ends within 0.008 eV of this program's on average (1.0% of their mean size), and 0.04 eV at worst."], "search": "The learned potential PET-MAD relaxed 73 starts, and then 32 changes to the lowest. Another learned potential relaxed the lowest again. DFT relaxed 3 of the proposed structures.", "reaction": "(CH3)3CNH2(g) → (CH3)3CNH2*", "its_energy_eV": {"covered": {"rev-vdW-DF2": -1.32, "r²SCAN+rVV10": -1.53, "optB88-vdW": -1.47, "RPBE": 0.06, "range": "1.59 eV, 145% of their mean size (0.21 eV without RPBE)", "signs": "differ, but only by RPBE's"}, "clean": {"rev-vdW-DF2": -1.57, "r²SCAN+rVV10": -1.83, "optB88-vdW": -1.62, "RPBE": -0.43}}, "rise_from_the_clean_face_eV": {"rev-vdW-DF2": 0.25, "r²SCAN+rVV10": 0.3, "optB88-vdW": 0.15, "RPBE": 0.49, "range": "0.34 eV, 114% of their mean size (0.15 eV without RPBE)", "signs": "agree"}, "in_rev-vdW-DF2": {"bonded": "N to 1 Ir", "bonded_on_the_clean_face": "N to 1 Ir", "bonds_to_the_slab_Å": {"N14–Ir(s)": [2.19]}, "own_bonds_Å": {"C1–C5": 1.52, "C5–C6": 1.54, "C5–C10": 1.53, "C5–N14": 1.51}, "bader_charge_e": 0.17, "bader_charges_e": {"C1": 0.0, "C5": 0.32, "C6": 0.01, "C10": 0.0, "N14": -0.93}, "work_function_eV": {"the_layer_alone": 3.85, "with_it": 3.52}, "wavenumbers_cm-1": "66 71 76 121 145 202 227 271 283 327 364 401 436 547 639 734 860 910 919 936 994 1005 1093 1104 1175 1236 1296 1345 1348 1374 1406 1410 1416 1429 1449 1452 1543 2867 2872 2934 2958 2964 2996 2998 3000 3011 3260 3321", "to_the_nearest_spectators_Å": ["H2–H(l) 2.43", "H16–H(l) 2.47", "H15–H(l) 2.49"], "structure_Å": "C1 0.00 0.00 3.17; H2 0.58 -0.22 2.25; H3 0.63 -0.21 4.04; H4 -0.25 1.07 3.16; C5 -1.26 -0.86 3.22; C6 -2.05 -0.55 4.50; H7 -2.98 -1.15 4.54; H8 -2.32 0.51 4.55; H9 -1.45 -0.80 5.39; C10 -0.92 -2.34 3.16; H11 -0.30 -2.62 4.03; H12 -1.83 -2.96 3.15; H13 -0.34 -2.57 2.24; N14 -2.16 -0.50 2.06; H15 -2.43 0.49 2.16; H16 -3.03 -1.03 2.15; Ir(s) -1.85 -0.61 -0.10; H(l) 2.84 0.65 2.38; H(l) -4.63 -2.90 2.38; H(l) -2.40 2.97 2.36"}, "notes": ["Some of the clean face's values are from a cell of another width."], "run_times": ["a search for a fragment's layers with the learned potential PET-MAD (262 atoms): 4,219 s on 16 vCPUs (AMD EPYC).", "anneals by molecular dynamics, and relaxations with a learned potential, and not DFT (198 atoms): 129 s on one shared H100.", "relaxations with a learned potential, and not DFT, 2 runs (198 to 214 atoms): 2 s each on one shared H100.", "rev-vdW-DF2 relaxation of a slab in our DFT code, 7 runs (198 to 214 atoms): 288 to 1,208 s each on 16 vCPUs (AMD EPYC, Intel Xeon).", "a run of our DFT code that needed more memory, 2 runs (198 atoms): 354 to 375 s each on 16 vCPUs (AMD EPYC).", "rev-vdW-DF2 single point on a slab in our DFT code, with a search for lower electronic states, 3 runs (198 to 214 atoms): 757 to 1,034 s each on 32 vCPUs (AMD EPYC).", "a search for a fragment's poses with the learned potential PET-MAD (166 atoms): 1,036 s on 16 vCPUs (AMD EPYC).", "a search for a fragment's poses among spectators with the learned potential PET-MAD (214 atoms): 1,252 s on 16 vCPUs (Intel Xeon).", "r²SCAN+rVV10 single point on a slab in our DFT code, with a search for lower electronic states (198 atoms): 1,107 s on 16 vCPUs (AMD EPYC).", "optB88-vdW single point on a slab in our DFT code, with a search for lower electronic states (198 atoms): 340 s on 16 vCPUs (AMD EPYC).", "RPBE single point on a slab in our DFT code, with a search for lower electronic states (198 atoms): 311 s on 16 vCPUs (AMD EPYC).", "rev-vdW-DF2 single point on a slab in our DFT code, with a search for lower electronic states (198 atoms): 130 s on 16 vCPUs (AMD EPYC).", "rev-vdW-DF2 force constants of an adsorbate by finite differences in our DFT code, 3 runs (214 atoms): 1,858 to 2,465 s each on 16 vCPUs (AMD EPYC).", "r²SCAN+rVV10 single point on a slab in our DFT code, with a search for lower electronic states (214 atoms): 509 s on 32 vCPUs (AMD EPYC).", "optB88-vdW single point on a slab in our DFT code, with a search for lower electronic states (214 atoms): 247 s on 32 vCPUs (Intel Xeon).", "RPBE single point on a slab in our DFT code, with a search for lower electronic states (214 atoms): 134 s on 32 vCPUs (Intel Xeon)."]}